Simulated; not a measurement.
{"formula": "CdSnAs2", "space_group": "I-42d", "property": "surface energy and work function", "of": {"face": "(1 0 1)", "terminations": ["As, with Cd at 0.68 Å, As at 1.38 Å and Sn at 2.04 Å beneath it as cut", "Cd, with As at 0.70 Å and Sn at 1.36 Å beneath it as cut"]}, "method": {"name": "r²SCAN+rVV10 on a slab", "program": "dft", "known_error": "In our r²SCAN tests, work functions were 0.2 eV too low on average and up to 0.7 (37 faces of 16 crystals), and five elements' mean surface energies within 21% of measurement; compounds' are untested."}, "notes": ["The surface stress is rough: in our test on one face of a metal, it went from 0.8 to 1.9 N/m with the mesh and the thickness.", "The cut breaks 7.3 Cd–As (2.64 Å) and 2.4 Sn–As (2.61 Å) bonds per nm², for the two new faces together.", "The slab's two sides differ, so its energy and stress are their means, and any pair of numbers is in the order of the terminations.", "The slab is bare and stoichiometric. A learned potential (PET-OMat) chose its cut and starting positions, from which r²SCAN+rVV10 relaxed it, with its middle held. A reconstruction may have been missed, and no other thickness was tried.", "The values leave out spin–orbit coupling."], "caution": "Some of these results are doubtful; see the notes after them.", "values": {"mean_surface_energy_J_per_m2": 0.82, "work_function_eV": [4.48, 4.9], "mean_tensile_surface_stress_averaged_over_directions_N_per_m": 1.3, "outer_atoms_move_out_from_slab_middle_A": [{"As": -0.18}, {"Cd": -0.95}]}, "structure": {"cell": {"a": 6.115, "c": 11.967}, "sites": [["Cd", "4a", 0, 0, 0], ["Sn", "4b", 0, 0, 0.5], ["As", "8d", 0.2541, 0.25, 0.125]], "relaxed_in": "r²SCAN+rVV10", "starting_structure": "a calculated one from the Materials Project", "slab": {"atoms": 24, "thickness_A": 16.3, "surface_cell": {"a": 6.11, "b": 7.38, "gamma": 114.5}}}, "ground_state": {"method": "r²SCAN+rVV10", "program": "dft", "energy_above_hull_meV_per_atom": 0, "magnetic_order": "none"}, "notes_on_the_results": {"notes": ["Relaxing forms new As–As bonds of 2.65 Å.", "It moves As atoms by up to 1.2 Å, so the values are of a face that has rearranged, and may no longer end as it was cut.", "Another cut of this face gives 0.79 J/m², as the mean of its two sides.", "Another cut of this face gives 0.74 J/m², as the mean of its two sides.", "Another cut of this face, which the learned potential puts about as low or lower, wasn't calculated to the end or failed a check.", "The remaining notes are on the crystal's structure and ground state.", "The ground state's bands, in r²SCAN+rVV10, touch or overlap only slightly, and that functional can close a real gap."]}, "run_times": {"this_property": ["The learned potential PET-OMat, first guess at the structure, which DFT may not use (8 atoms): 9 s on 4 vCPUs (Intel Xeon).", "The learned potential PET-OMat, screening and relaxations of candidate slabs, 3 runs (at most 112 atoms): from 37 s (1 face) to 5.5 min (13 faces) on 16 vCPUs (AMD EPYC), summing to 6.9 min.", "r²SCAN+rVV10 relaxation in a fixed cell, 7 runs (cell with vacuum): from 8.9 min (24 atoms, 25 k-points, 4 steps) to 74 min (48 atoms, 20 k-points, 23 steps) on 16 vCPUs, summing to 3.5 h.", "r²SCAN+rVV10 single point, 13 runs: from 24 s (8 atoms, 960 k-points) to 24 min (48 atoms, 49 k-points, cell with vacuum) on 16 vCPUs, summing to 98 min.", "r²SCAN+rVV10 single point with band energies, 4 runs (cell with vacuum): from 7.4 min (24 atoms, 64 k-points, bands at 20 k-points) to 26 min (48 atoms, 49 k-points, bands at 20 k-points) on 16 vCPUs, summing to 64 min.", "Together these used 102 vCPU-hours.", "These runs were for 7 cuts of its faces together."]}}